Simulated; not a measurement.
{"formula": "KBa3NpS6", "space_group": "R-3c", "property": "altermagnetism and spin splitting", "method": {"name": "r²SCAN+rVV10", "program": "dft", "known_error": "Its classing of a given order agreed with a second analysis for all 137 antiferromagnets in our tests, and r²SCAN overstated the largest splitting by 40% in the one metal that we set against photoemission (Yang et al., arXiv:2405.12575)."}, "notes": ["The remaining notes are on the crystal's structure and ground state.", "A partly filled 5f shell has several states in r²SCAN, and a calculation can end in one that is up to 0.1 eV per atom above the lowest, with another gap and another ranking of the magnetic orders.", "The moments on neptunium are the spins alone, without the orbital moment, which opposes the spin and is usually as large or larger. The real moments on neptunium, and their order, may be quite different, or they may vanish.", "r²SCAN puts the filled 5f levels of neptunium too high and the empty ones too low, so the real gap may be much wider than r²SCAN's.", "The ground state's two gaps alone don't show whether spin–orbit coupling has inverted the bands.", "With spin–orbit coupling a gap in r²SCAN+rVV10 is usually too narrow, unless the bands are inverted, so it needn't be nearer the real one than the gap without.", "r²SCAN+rVV10 can choose the wrong magnetic order, or give one to a crystal that really has none."], "values": {"is_altermagnet": true, "largest_spin_moment_within_a_sphere_μB": 2.38, "wave_type": "g", "mean_splitting_in_the_top_1_eV_of_filled_states_eV": 0.012, "mean_splitting_in_the_bottom_1_eV_of_empty_states_eV": 0.002, "largest_splitting_in_those_filled_states_eV": 0.115, "is_clearly_below_other_sorts_of_order": true, "best_other_order_less_best_altermagnet_meV_per_magnetic_atom": 1.3}, "structure": {"cell": {"a": 12.06, "c": 15.102}, "sites": [["K", "6a", 0, 0, 0.25], ["Ba", "18e", 0.3682, 0, 0.25], ["Np", "6b", 0, 0, 0], ["S", "36f", 0.026, 0.1895, 0.4001]], "relaxed_in": "r²SCAN+rVV10", "starting_structure": "a guess, made by putting other elements into another crystal's structure, and relaxing or resizing it with learned potentials"}, "ground_state": {"method": "r²SCAN+rVV10", "program": "dft", "energy_above_hull_meV_per_atom": 1, "magnetic_order": "antiferromagnetic"}, "notes_on_the_results": {"notes": ["In the calculated order, spins are opposed in all of the Np–Np pairs at 7.40 Å and in all at 7.55 Å. The real crystal's pattern can be another.", "It is an altermagnet, of g-wave type. No translation or inversion takes one spin's atoms to the other's, but a twofold rotation does. So the two spins' bands are split, with a sign that changes across four surfaces through Γ. Of the orders that were searched, the best that isn't an altermagnet lies 1.3 meV per Np higher. That compares the best order of each sort on the structure and k-points of the search's rougher runs, and so leaves out what each gains by relaxing. An order that alternates from cell to cell is no altermagnet. For each of the 3 distinct ways to double the cell, the one that is most like this order was also run, with no atom moved from this order's own relaxed structure. The lowest of those, which alternates across the (012) planes, lies 1.3 meV per Np higher. The energy that is given for the best other order counts the lowest of the doubled cells too.", "The splittings leave out spin–orbit coupling, and are between each band and the same band of the other spin at its k-point. A mean splitting is over a mesh of 251 k-points that is skewed to keep off the planes where symmetry allows no splitting. The largest splitting found in the top 1 eV of the filled states is 0.11 eV, between −0.75 and −0.64 eV from the valence top, at a point near k = (0.32, 0.16, 0.62). Bands are paired in order of energy, which understates a splitting where they cross. Here k is in the reciprocal axes of the conventional cell."]}, "run_times": {"this_property": ["r²SCAN+rVV10 single point with band energies (22 atoms, 54 k-points, bands at 125 k-points, spin-polarised): 2.5 min on 16 vCPUs (Intel Xeon).", "r²SCAN+rVV10 single point, 4 runs (spin-polarised): from 33 s (22 atoms, 32 k-points) to 2.4 min (44 atoms, 16 k-points) on 16 vCPUs (Intel Xeon), summing to 6.5 min.", "Together these used 2.4 vCPU-hours."]}}